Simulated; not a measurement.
{"formula": "Na2TbWO4(PO4)", "space_group": "Ibca", "property": "electric field gradients and quadrupole couplings", "method": {"name": "r²SCAN", "program": "our DFT code", "known_error": "In our tests on 74 crystals, 83 quadrupole couplings of various elements lay typically 10% from the measured ones, and within 25% four times in five, though small ones can be far off."}, "notes": ["The gradients are for atoms at rest. Vzz is the tensor's principal value of largest size. A coupling is the size of eQVzz/h, for the isotope's tabulated quadrupole moment Q (Stone, IAEA, INDC(NDS)-0833, 2021). A site's number counts its element's sites in the structure's order.", "Spin–orbit coupling is left out, which can move the gradients at and beside W. In our tests it moved some heavy elements' by next to nothing, and Bi's in Bi₂Se₃ by over half.", "We haven't compared a gradient at W with measurement, so the known error doesn't cover it.", "Any hyperfine field from the 4f moments of Tb is left out.", "The remaining notes are on the crystal's structure and ground state.", "Tb is calculated as trivalent, with its 4f electrons held in the core, so their moment and levels are left out. Its PAW file is pslibrary's, regenerated with an added f projector that was set by agreement with VASP.", "Tb's filled 4f level can really lie above the anions' bands, and narrow the gap greatly.", "The gap in r²SCAN is usually too narrow, unless a real 4f level lies inside it.", "The ground state's values with spin–orbit coupling are our DFT code's without it, plus the changes that VASP finds in r²SCAN, since our DFT code can't add it with our PAW files that hold 4f electrons in the core."], "caution": "Some of these results are doubtful; see the notes after them.", "values": {"sites": {"Na": {"Vzz_1e21_V_per_m2": -1.61, "asymmetry": 0.45, "Vzz_axis": "towards a neighbouring O", "isotope": "23Na", "quadrupole_coupling_size_MHz": 4.06, "highest_NQR_line_MHz": 2.1}, "Tb": {"Vzz_1e21_V_per_m2": null}, "W": {"Vzz_1e21_V_per_m2": -12.2, "asymmetry": 0.6}, "P": {"Vzz_1e21_V_per_m2": 1.37, "asymmetry": 0.12}, "O1": {"Vzz_1e21_V_per_m2": 1.19, "asymmetry": 0.28, "isotope": "17O", "quadrupole_coupling_size_MHz": 0.739, "highest_NQR_line_MHz": 0.218}, "O2": {"Vzz_1e21_V_per_m2": 8.17, "asymmetry": 0.16, "isotope": "17O", "quadrupole_coupling_size_MHz": 5.06, "highest_NQR_line_MHz": 1.51}, "O3": {"Vzz_1e21_V_per_m2": -2.34, "asymmetry": 0.95, "isotope": "17O", "quadrupole_coupling_size_MHz": 1.45, "highest_NQR_line_MHz": 0.386}, "O4": {"Vzz_1e21_V_per_m2": 7.57, "asymmetry": 0.16, "isotope": "17O", "quadrupole_coupling_size_MHz": 4.69, "highest_NQR_line_MHz": 1.4}}}, "structure": {"cell": {"a": 6.922, "b": 12.136, "c": 17.951}, "sites": [["Na", "16f", 0.0074, 0.0491, 0.1545], ["Tb", "8d", 0.25, 0.3213, 0], ["W", "8e", 0, 0.25, 0.3207], ["P", "8d", 0.25, 0.0686, 0], ["O", "16f", 0.0386, 0.1297, 0.767], ["O", "16f", 0.0756, 0.1473, 0.0073], ["O", "16f", 0.2085, 0.2272, 0.3777], ["O", "16f", 0.2388, 0.0068, 0.5686]], "relaxed_in": "r²SCAN", "starting_structure": "a calculated one from the Materials Project"}, "ground_state": {"method": "r²SCAN", "program": "our DFT code", "energy_above_hull_meV_per_atom": 25, "magnetic_order_without_4f_moments": "none"}, "notes_on_the_results": {"notes": ["In 10²¹ V/m², Vzz comes out as −5.06 (asymmetry 0.28) at Tb. That isn't given as a value, since the 4f electrons are frozen as a round shell, which leaves out their own gradient.", "Where the asymmetry is near 1, Vzz's sign and axis say little."]}, "run_times": {"this_property": ["Our DFT code, r²SCAN single point with electric field gradients (52 atoms, 72 k-points): 37 s on 16 vCPUs (AMD EPYC)."]}}